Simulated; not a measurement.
{"formula": "SrGeWO6", "space_group": "P312", "property": "Seebeck coefficient against doping and temperature", "of": {"carriers": "holes"}, "method": {"name": "Boltzmann equation at a constant relaxation time, on r²SCAN's bands with spin–orbit coupling", "program": "The DFT code and BoltzTraP2 26.3.1", "known_error": "In our only tests with gaps over 1 eV in r²SCAN, on three oxides and TiCoSb, whose gaps reach 2.2 eV, it fell short of all 14 measured coefficients, typically by a third."}, "notes": ["BoltzTraP2 interpolated the bands from 101 k-points that symmetry leaves distinct, and misses further points near the edges by about 3 meV.", "Each mass is that of one parabolic band with as many holes and the same conductivity or Seebeck coefficient.", "The values without an axis are for grains of all orientations side by side.", "While one sign of carrier conducts, the coefficient depends on how the relaxation time changes with energy, and not on its length. The second set of values has scattering in proportion to the density of states, which in doped crystals missed measurements by more, nearly always falling short, and sometimes had the wrong sign.", "Doping only moves the Fermi level in the static crystal's bands, which is crude at 10²¹ per cm³. Phonon drag and polarons are left out, and whether the crystal can be so doped or so heated isn't calculated.", "The remaining notes are on the crystal's structure and ground state.", "In a wide-gap oxide of Ti, V, Nb, Ta, Mo or W, the gap in r²SCAN is typically 0 to 15% below the measured edge of absorption, by our tests."], "caution": "Some of these results are doubtful; see the notes after them.", "structure": {"cell": {"a": 5.102, "c": 5.355}, "sites": [["Sr", "1a", 0, 0, 0], ["Ge", "1d", "1/3", "2/3", 0.5], ["W", "1f", "2/3", "1/3", 0.5], ["O", "6l", 0.0035, 0.3885, 0.6994]], "relaxed_in": "r²SCAN", "starting_structure": "a calculated one from the Open Quantum Materials Database"}, "values": {"net_doping_per_cm3": [1e+18, 1e+19, 1e+20, 1e+21], "seebeck_coefficient_microvolt_per_K": {"300 K": [789, 591, 394, 206], "600 K": [869, 671, 473, 276], "900 K": [907, 709, 510, 313]}, "seebeck_coefficient_with_scattering_by_density_of_states_microvolt_per_K": {"300 K": [700, 502, 306, 135], "600 K": [819, 620, 423, 232], "900 K": [878, 680, 482, 286]}, "seebeck_coefficient_by_axis_microvolt_per_K": {"a": {"300 K": [784, 586, 390, 207], "600 K": [885, 687, 489, 294], "900 K": [925, 727, 528, 331]}, "c": {"300 K": [794, 596, 398, 205], "600 K": [853, 655, 457, 258], "900 K": [885, 687, 489, 290]}}, "conductivity_over_relaxation_time_1e18_per_ohm_m_s": {"300 K": [0.0051, 0.051, 0.51, 4.6], "600 K": [0.0035, 0.035, 0.34, 3.3], "900 K": [0.0027, 0.027, 0.27, 2.6]}, "conductivity_over_relaxation_time_by_axis_1e18_per_ohm_m_s": {"a": {"300 K": [0.0037, 0.037, 0.36, 3.2], "600 K": [0.0026, 0.026, 0.26, 2.5], "900 K": [0.0022, 0.022, 0.22, 2.2]}, "c": {"300 K": [0.008, 0.08, 0.8, 7.4], "600 K": [0.0051, 0.051, 0.51, 4.9], "900 K": [0.0037, 0.037, 0.37, 3.5]}}, "fermi_level_below_the_valence_band_top_eV": {"300 K": [-0.17, -0.11, -0.05, 0.01], "600 K": [-0.41, -0.29, -0.17, -0.05], "900 K": [-0.67, -0.49, -0.31, -0.13]}, "conductivity_mass_in_electron_masses": {"300 K": [5.5, 5.5, 5.6, 6.1], "600 K": [8.2, 8.2, 8.2, 8.5], "900 K": [10, 10, 10, 11]}, "seebeck_mass_in_electron_masses": {"300 K": [9.9, 9.9, 9.9, 10], "600 K": [9.2, 9.2, 9.2, 9.1], "900 K": [8.2, 8.2, 8.2, 8.1]}, "highest_power_factor_over_relaxation_time_1e10_W_per_m_K2_s": {"300 K": 20, "600 K": 25, "900 K": 26}, "doping_at_that_power_factor_per_cm3": {"300 K": 1e+21, "600 K": 1e+21, "900 K": 1e+21}, "seebeck_coefficient_at_that_power_factor_microvolt_per_K": {"300 K": 206, "600 K": 276, "900 K": 313}, "gap_of_these_bands_eV": 2.97}, "ground_state": {"method": "r²SCAN", "program": "dft", "energy_above_hull_meV_per_atom": 90, "magnetic_order": "none"}, "notes_on_the_results": {"notes": ["The holes are so heavy that they may hop rather than move in bands, which the calculation assumes.", "The bands have a gap of 2.97 eV, against a gap of 3.01 eV without spin–orbit coupling.", "Within 0.3 eV of their top, the valence bands have maxima at a point near k = (0.3, 0, 0) (6 valleys, in one spin–orbit branch), at a point near k = (0.31, 0, 0) (one valley, in one spin–orbit branch, 0.03 eV lower), at A (one valley, 0.05 eV lower), at a point near k = (0.19, 0.19, 0.08) (6 valleys, 0.10 eV lower) and further off at other points. Here k is in the reciprocal axes of the conventional cell. Valleys with a barrier of under 15 meV between them count as one. Where the coupling parts the spins, a valley that is named for a point may lie beside it.", "The highest power factor is sought among the dopings of 10¹⁷ to 10²¹ per cm³ that give the coefficient the carriers' own sign, and leave the Fermi level within 0.5 eV of the gap. At 300, 600 and 900 K it is still rising at one of those limits."]}, "run_times": {"this_property": ["r²SCAN+SOC single point with band energies, 2 runs (9 atoms, 81 k-points): 13 s (bands at 55 k-points) and 14 s (bands at 76 k-points) on 16 vCPUs (Intel Xeon).", "r²SCAN+SOC single point with band energies (9 atoms, 81 k-points, bands at 6 k-points): 18 s on 4 vCPUs (Intel Xeon).", "BoltzTraP2, band interpolation and Boltzmann transport (9 atoms, 20 bands, 101 irreducible k-points): 21 s on 4 vCPUs (Intel Xeon).", "BoltzTraP2, band interpolation and search for valleys (9 atoms, 20 bands, 101 irreducible k-points): 9 s on 4 vCPUs (Intel Xeon).", "Together these used 10 vCPU-minutes."]}}